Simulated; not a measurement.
{"formula": "MgNi3As2", "space_group": "C2/m", "property": "plasma frequency and Fermi velocity", "method": {"name": "r²SCAN", "program": "The DFT code and BoltzTraP2 26.3.1", "known_error": "In our tests on 28 metals, its plasma frequencies missed the measured ones by 13% in the median and were mostly too high, most of all in the magnets Fe and FeSn, at 1.7 and 2.6 times the measured."}, "notes": ["BoltzTraP2 interpolated the bands from 1828 irreducible k-points. The sums over the Fermi surface are at 300 K, without spin–orbit coupling. The plasma frequency is Drude's, unscreened. All electrons are taken to have one mean free path λ, which isn't calculated. Correlations that make electrons heavier are left out."], "structure": {"cell": {"a": 15.459, "b": 3.658, "c": 9.234, "beta": 106.25}, "sites": [["Mg", "2a", 0, 0, 0], ["Mg", "4i", 0.1599, 0, 0.7056], ["Ni", "2d", 0, 0.5, 0.5], ["Ni", "4i", 0.0445, 0, 0.3232], ["Ni", "4i", 0.2197, 0, 0.3887], ["Ni", "4i", 0.3174, 0, 0.0338], ["Ni", "4i", 0.3885, 0, 0.81], ["As", "4i", 0.1951, 0, 0.1332], ["As", "4i", 0.3615, 0, 0.5417], ["As", "4i", 0.456, 0, 0.2162]], "relaxed_in": "r²SCAN", "starting_structure": "a calculated one from the Alexandria database"}, "values": {"plasma_frequency_eV": 2.52, "rms_fermi_velocity_1e5_m_per_s": 2.75, "resistivity_times_mean_free_path_1e-16_ohm_m2": 23.4, "lowest_plasma_frequency_eV": 2.05, "highest_plasma_frequency_eV": 3.06, "resistivity_times_mean_free_path_along_best_axis_1e-16_ohm_m2": 17.1, "resistivity_times_mean_free_path_along_worst_axis_1e-16_ohm_m2": 31.9}, "ground_state": {"method": "r²SCAN", "program": "dft", "energy_above_hull_meV_per_atom": 12, "magnetic_order": "none"}, "notes_on_the_results": {"notes": ["The plasma frequency is 3.06 eV along b, 2.34 at 13° from the normal to the ab plane and 2.05 at 13° from a, with a root mean square of 2.52. On their own k-mesh, these sums have 0.45 states per eV and atom at the Fermi level.", "The resistivity times λ is 17.1 × 10⁻¹⁶ Ω m² along b, 25.9 at 12° from the normal to the ab plane and 31.9 at 12° from a, with a harmonic mean of 23.4."]}, "run_times": {"this_property": ["r²SCAN single point with band energies, 9 runs (18 atoms, 192 k-points): from 60 s (bands at 320 k-points) to 1.7 min (bands at 609 k-points) on 16 vCPUs (Intel Xeon), summing to 12 min.", "BoltzTraP2, band interpolation and Boltzmann transport, 4 runs (18 atoms, 10 bands): from 4 s (104 irreducible k-points) to 21 s (1,828 irreducible k-points) on 4 vCPUs (AMD EPYC), summing to 36 s.", "Together these used 3.3 vCPU-hours."]}}